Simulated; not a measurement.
{"formula": "Ca3BiO6", "space_group": "R-3", "property": "relaxed structure and formation energy", "method": {"name": "r²SCAN", "program": "dft", "known_error": "On oxides and halides in our tests, it missed measured formation enthalpies by 0.07 eV per atom and volumes by 1% on average. Its competing phases and elements may have used any of our builds. Put on one zero, their energies agreed within 0.13 meV per atom in nine of ten, but about one magnetic run in fifty ended in another state."}, "notes": ["A learned potential took the relaxation's first steps, and DFT finished it. No distortion of lower symmetry was looked for, except any that an order of spins or orbitals brings, so the crystal may be unstable against one.", "The values with spin–orbit coupling rest on a further run, with no atom moved and the spins started along c. All the others leave it out. In our tests on four compounds of Pb, formation energies lay 0.12 eV per atom below measured enthalpies on average without the coupling, and 0.03 below with it.", "The hull is built from a list of measured and predicted phases of these elements, in the same method. Most of those were relaxed by a learned potential and then loosely by DFT, which in a few left the potential's cell as it was.", "Without spin–orbit coupling, which lowers free atoms of Tl, Pb, Bi and Po, the cohesive energy is too high.", "The states at the Fermi level are averaged over about 0.1 eV.", "A label such as Bi1 counts that element's sites, in the structure's order.", "The formation energy is relative to fcc Ca, rhombohedral Bi and O₂ molecules.", "Our list of phases has no other structure of this formula, so none was compared.", "r²SCAN can give a metal moments that are too large, or that the real one lacks, and can choose the wrong order."], "caution": "Some of these results are doubtful; see the notes after them.", "values": {"formation_energy_eV_per_atom": -2.254, "energy_above_hull_meV_per_atom": 86, "cohesive_energy_eV_per_atom": 4.81, "band_gap_eV": 0.0, "states_at_fermi_level_per_eV_per_atom": 0.67, "unenhanced_sommerfeld_coefficient_mJ_per_K2_per_mol_of_atoms": 1.58, "density_g_per_cm3": 4.66, "volume_Å3_per_atom": 15.16, "magnetic_order": "ferromagnetic", "kind_of_order_is_decided_in_this_method": true, "net_moment_μB_per_formula_unit": 1.0, "formation_energy_with_spin_orbit_eV_per_atom": -2.207, "band_gap_with_spin_orbit_eV": 0.0, "states_at_fermi_level_with_spin_orbit_per_eV_per_atom": 0.67, "dimensions_of_bonding": 3, "is_polar": false, "nearest_neighbours_Å": {"Bi–O": 2.1, "Ca–O": 2.3}, "neighbours": {"Ca": "6 O at 2.30 to 2.46 Å", "Bi1": "6 O at 2.10 Å [BiO₆ octahedron, angles 85 to 95°]", "Bi2": "6 O at 2.11 Å [BiO₆ octahedron, angles 84 to 96°]", "O1": "1 Bi at 2.10 Å and 3 Ca (1 at 2.30, 1 at 2.37 and 1 at 2.38 Å)", "O2": "1 Bi at 2.11 Å and 3 Ca (1 at 2.30, 1 at 2.39 and 1 at 2.46 Å)"}, "shortest_distances_of_other_pairs_Å": {"Ca–Bi": 3.38, "Ca–Ca": 3.55}, "lowest_mixture_of_other_formulas": [{"formula": "Ca4Bi2O9", "space_group": "P2_1/c", "share_of_atoms": 0.75, "formation_energy_eV_per_atom": -2.258, "structure_is_by_analogy": true}, {"formula": "CaO2", "space_group": "C2/c", "share_of_atoms": 0.15, "formation_energy_eV_per_atom": -2.161, "structure_is_from": "OQMD"}, {"formula": "CaO", "space_group": "Fm-3m", "share_of_atoms": 0.1, "formation_energy_eV_per_atom": -3.219, "structure_is_from": "the Materials Project"}], "energy_above_that_mixture_meV_per_atom": 86}, "structure": {"cell": {"a": 9.63, "c": 11.329}, "sites": [["Ca", "18f", 0.0385, 0.2675, 0.2084], ["Bi", "3a", 0, 0, 0], ["Bi", "3b", 0, 0, 0.5], ["O", "18f", 0.0268, 0.1816, 0.8844], ["O", "18f", 0.0286, 0.2007, 0.4046]], "relaxed_in": "r²SCAN", "before_relaxation": {"source": "a calculated one from the Alexandria database", "space_group": "R-3", "cell": {"a": 9.749, "c": 11.478}, "sites": [["Ca", "18f", 0.0384, 0.2669, 0.2086], ["Bi", "3a", 0, 0, 0], ["Bi", "3b", 0, 0, 0.5], ["O", "18f", 0.0269, 0.1825, 0.8833], ["O", "18f", 0.0295, 0.2025, 0.4044]]}}, "notes_on_the_results": {"notes": ["Through its 6 O, Ca shares edges with 4 Ca and 2 Bi, and corners with 4 Ca (Ca–O–Ca 118 to 123°) and 2 Bi. Through its 6 O, each Bi shares edges with 6 Ca, and corners with 6 Ca.", "The relaxed crystal is itself among the listed phases, one from Alexandria.", "The crystal's carriers and moments are those of holes in its anions' p bands. A functional without exact exchange spreads such holes too far, and so can a hybrid on the same symmetric structure. A real crystal would probably trap them, on single anions or in bonds between two, and not be a magnetic metal."]}, "run_times": {"relaxation_and_ground_state": ["The learned potential PET-MAD, first guess at the structure, which DFT may not use (20 atoms): 16 s on 4 vCPUs (AMD EPYC).", "r²SCAN single point, 7 runs: from 9 s (20 atoms, 32 k-points, spin-polarised) to 74 s (20 atoms, 275 k-points, spin-polarised) on 4 vCPUs, summing to 5.1 min.", "r²SCAN single point, 5 runs (20 atoms, spin-polarised, light settings): from 7 s to 21 s (both of those: 108 k-points) on 16 vCPUs (AMD EPYC), summing to 56 s.", "r²SCAN single point, 4 runs (spin-polarised, light settings): from 3 s (40 atoms, 4×4×4 k-mesh) to 4 s (20 atoms, 108 k-points) on one H100 GPU, summing to 14 s.", "r²SCAN relaxation (20 atoms, 128 k-points, spin-polarised, 4 steps): 4 s on one H100 GPU.", "r²SCAN single point with band energies (20 atoms, 275 k-points, bands at 136 k-points, spin-polarised): 35 s on 16 vCPUs (AMD EPYC).", "r²SCAN single point with band energies (20 atoms, 275 k-points, bands at 25 k-points, spin-polarised): 48 s on 4 vCPUs (Intel Xeon 6975P-C).", "r²SCAN single point with density of states (20 atoms, 54 k-points, 432-point k-mesh for the density of states, spin-polarised): 3 s on one H100 GPU.", "r²SCAN+SOC single point with density of states (20 atoms, 54 k-points, 432-point k-mesh for the density of states): 15 s on one H100 GPU.", "Together these used 49 vCPU-minutes and 35 s of an H100."]}}